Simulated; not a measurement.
{"formula": "AgGaGeSe4", "space_group": "I-4", "property": "surface energy and band edges", "of": {"face": "(1 0 1)", "terminations": ["Se, with Ag at 0.65 Å, Se at 1.30 Å and Ge at 1.92 Å beneath it as cut", "Se, with Ga at 0.49 Å, Se at 0.98 Å and Ge at 1.77 Å beneath it as cut"]}, "method": {"name": "r²SCAN+rVV10 on a slab", "program": "dft"}, "notes": ["The cut breaks 2.9 Ag–Se (2.63 Å) and 2.9 Ga–Se (2.41 Å) bonds per nm², for the two new faces together.", "The slab's two sides differ, so its energy and stress are their means, and any pair of numbers is in the order of the terminations.", "The slab is bare and stoichiometric. A learned potential (PET-OMat) chose its cut.", "The remaining notes are on the crystal's structure and ground state.", "r²SCAN+rVV10 puts Cu's and Ag's filled d levels too high, so such a compound's gap is typically 0.6 to 1.1 eV too narrow, and can close."], "caution": "Some of these results are doubtful; see the notes after them.", "structure": {"cell": {"a": 5.887, "c": 10.25}, "sites": [["Ag", "2a", 0, 0, 0], ["Ga", "2b", 0, 0, 0.5], ["Ge", "2c", 0, 0.5, 0.25], ["Se", "8g", 0.2343, 0.2349, 0.3615]], "relaxed_in": "r²SCAN+rVV10", "starting_structure": "a calculated one from the Alexandria database", "slab": {"atoms": 28, "thickness_A": 20.4, "surface_cell": {"a": 5.89, "b": 6.6, "gamma": 116.5}}}, "values": {"mean_surface_energy_J_per_m2": null, "ionisation_energy_eV": null, "electron_affinity_eV": null}, "ground_state": {"method": "r²SCAN+rVV10", "program": "dft", "energy_above_hull_meV_per_atom": 8, "magnetic_order": "none"}, "notes_on_the_results": {"notes": ["As cut, the slab has an electric field inside, from a polar cut or from charge that passes between its sides, and it wasn't relaxed. Another termination of this face needn't have one. Such a field tilts a slab's levels, and makes its energy depend on its thickness. So its figures are unreliable, and none is given as a value.", "The remaining notes are on the crystal's structure and ground state.", "The crystal lies 8 meV per atom above another structure of this formula, one from our own calculations in space group I-4 too but with its atoms arranged differently."], "on_the_method": {"known_error": "None applies, since it gives no value."}}, "run_times": {"this_property": ["The learned potential PET-OMat, first guess at the structure, which DFT may not use (7 atoms): 8 s on 4 vCPUs (AMD EPYC).", "The learned potential PET-OMat, screening and relaxations of candidate slabs, 4 runs (at most 128 atoms): from 49 s (1 face) to 4.3 min (13 faces) on 16 vCPUs, summing to 7.6 min.", "r²SCAN+rVV10 relaxation in a fixed cell, 10 runs (cell with vacuum): from 19 s (21 atoms, 9 k-points, 6 steps) to 4.6 min (84 atoms, 8 k-points, 8 steps) on 16 vCPUs, summing to 12 min.", "r²SCAN+rVV10 single point, 32 runs: from 11 s (14 atoms, 48 k-points) to 8.0 min (84 atoms, 45 k-points, cell with vacuum) on 16 vCPUs (AMD EPYC), summing to 37 min.", "r²SCAN+rVV10 single point, 7 runs: from 12 s (7 atoms, 96 k-points) to 35 s (28 atoms, 6 k-points, cell with vacuum) on 4 vCPUs (AMD EPYC), summing to 2.2 min.", "r²SCAN+rVV10 single point with band energies, 5 runs (cell with vacuum): from 47 s (28 atoms, 16 k-points, bands at 38 k-points) to 4.3 min (84 atoms, 15 k-points, bands at 17 k-points) on 16 vCPUs (AMD EPYC), summing to 9.8 min.", "r²SCAN+rVV10 single point with band energies (7 atoms, 4×4×4 k-mesh, bands at 1 k-point): 7 s on 4 vCPUs (AMD EPYC).", "HSE06 single point with band energies (7 atoms, 4×4×4 k-mesh, bands at 2 k-points): 32 s on 16 vCPUs (AMD EPYC).", "HSE06 single point, 5 runs (cell with vacuum): from 42 s (28 atoms, 4 k-points) to 11 min (56 atoms, 6 k-points) on 16 vCPUs (AMD EPYC), summing to 18 min.", "Together these used 23 vCPU-hours.", "These runs were for 7 cuts of its faces together."]}}